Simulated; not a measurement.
{"formula": "FeRu2Al3", "space_group": "P4/mmm", "property": "altermagnetism and spin splitting", "method": {"name": "r²SCAN", "program": "dft", "known_error": "Its classing of a given order agreed with a second analysis for all 137 antiferromagnets in our tests, so it is as sure as the calculated order and structure."}, "notes": ["In the calculated order, spins are opposed in half of the Fe–Fe pairs at 3.06 Å and in all at 4.33 Å. The real crystal's pattern can be another.", "The remaining notes are on the crystal's structure and ground state.", "r²SCAN puts the magnetic metals Cr, Fe and Co too low in energy beside many of their compounds, so one that has been made can seem unstable, most of all where that element is among its competing phases.", "r²SCAN can give a metal moments that are too large, or that the real one lacks, and can choose the wrong order."], "caution": "The crystal's structure or ground state is in some doubt; see the notes after the results.", "values": {"is_altermagnet": false, "largest_spin_moment_within_a_sphere_μB": 2.56}, "structure": {"cell": {"a": 3.06, "c": 8.461}, "sites": [["Fe", "1a", 0, 0, 0], ["Ru", "2g", 0, 0, 0.3213], ["Al", "1d", 0.5, 0.5, 0.5], ["Al", "2h", 0.5, 0.5, 0.1682]], "relaxed_in": "r²SCAN", "starting_structure": "a calculated one from the Alexandria database"}, "ground_state": {"method": "r²SCAN", "program": "dft", "energy_above_hull_meV_per_atom": 62, "magnetic_order": "antiferromagnetic"}, "notes_on_the_results": {"notes": ["It isn't an altermagnet, since a translation takes one spin's atoms to the other's, which makes the two spins' bands the same at every k-point. None of the orders that were searched is one.", "The remaining notes are on the crystal's structure and ground state.", "In its magnetic order, a distortion strains the crystal by up to 0.5%, which is averaged out in the structure that is given."]}}